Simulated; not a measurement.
{"series": "Hf through openings in monolayer 1H-MoTe₂", "what_changes": "the opening", "about": "These values are gathered from the members' own records, and the series may have further members that aren't given here. A pair of members is compared in the methods that have both. The methods disagree on it if two put it in opposite orders, each by more than any stated margin, and it's otherwise too close to tell if one is within that margin. Signs are counted likewise. A percentage is null where the mean size is within the margin. Agreement between methods doesn't show that they're right.", "quantities": [{"quantity": "the barrier for one neutral atom to pass through, from where it lands on the upper face (0 where it falls into the opening; a low one can hide a deep trap, as it leaves out the energy to get away), in eV", "methods_and_checks": ["Plane-wave PAW DFT in our DFT code, on a neutral, free-standing sheet. r²SCAN+rVV10 (in TaS₂ and NbS₂, rev-vdW-DF2) relaxed the minima and paths, which the learned potential PET-MAD-S 1.6 proposed, and the other functionals are single points at its structures. The barriers are unchecked, as we found no measured one for a metal's passage through a known opening. Against related measurements, mostly on supported sheets or bulk crystals, r²SCAN+rVV10 missed two of our marks. Taking a top under the free atom's energy plus 0.3 eV as passable, it gave 4 of 5 reported outcomes (3 of them inferred with DFT's help), but not the only one that was blocked, Au at bilayer silica. For K on graphene it gave a binding 46% (0.46 eV) stronger, and a height just over 7% lower, than those on graphite, against marks of 25% and 7%. It met our marks on 6 bond lengths in graphene's holes (1.2% off on average; 4 are EXAFS fits of N-doped carbon powders) and on adatoms' sites and magnetism (5 of 6 right, but not Co's site). The search can miss a lower path or minimum. A second one, with other random starts and twice the effort, moved 5 of 58 random cases' barriers by over 0.1 eV: one down by 0.4 eV (53%), and four up by 8 to 14%. Another learned potential led DFT to a barrier over 0.1 eV lower in 2 of 27 (by 4 to 5%), and to such a deeper minimum in 1 of 28 (by 7% of its binding). Cells about twice as large moved 10 barriers by 0.05 eV on average (1.5% of their mean, but 45% of the smallest), and their binding energies by up to 7%, though the cases that depend most on the k-mesh weren't among them. In 4 cases VASP, on the same structures, differed by up to 0.02 eV in the barrier (at most 8%) and up to 0.13 eV in the binding energy (29% of that one)."], "members": [{"member": "O in place of one Te of the upper face", "note": "On the way from below the atom meets a trap, out of which it has to climb about 0.7 eV in r²SCAN+rVV10, more than the barrier from that side. In r²SCAN+rVV10 the cell's moment is 0 μB at the upper landing and 2 at the top, so the barrier assumes that the spin changes freely on the way. The top is a crossing of two electronic states, and not a smooth saddle. Other functionals would put that crossing elsewhere, so their single points there are probably too low. At the landing from above the guest has pulled one of the sheet's atoms from its place, so the opening has changed.", "r²SCAN+rVV10": 4.1, "HSE06+rVV10": 4.45, "rev-vdW-DF2": 3.95, "RPBE": 3.8}, {"member": "no defect", "note": "A trap lies on the path, out of which the atom has to climb about 4.3 eV in r²SCAN+rVV10, more than the barrier from above. In r²SCAN+rVV10 the cell's moment is 4 μB at the upper landing and 2 at the top, so the barrier assumes that the spin changes freely on the way. The top is a crossing of two electronic states, and not a smooth saddle. Other functionals would put that crossing elsewhere, so their single points there are probably too low.", "r²SCAN+rVV10": 0.39, "HSE06+rVV10": 0.37, "rev-vdW-DF2": 0.24, "RPBE": 0.32}, {"member": "one Mo vacancy", "note": "From above the atom relaxes as far as it does from below, so no barrier was found on the way in. What holds it back is the depth of its minimum. In r²SCAN+rVV10 the opening holds the atom 9.2 eV more tightly than the perfect sheet does, so getting away costs more than passing.", "r²SCAN+rVV10": 0.0}, {"member": "one Te vacancy in the upper face", "note": "In r²SCAN+rVV10 the cell's moment is 0 μB at the upper landing and 2 at the top, so the barrier assumes that the spin changes freely on the way. In r²SCAN+rVV10 the opening holds the atom 5.0 eV more tightly than the perfect sheet does, so getting away costs more than passing.", "r²SCAN+rVV10": 2.21, "HSE06+rVV10": 1.6, "rev-vdW-DF2": 2.47, "RPBE": 2.5}, {"member": "two Te vacancies, one in each face and as close as they can be", "note": "A trap lies on the path, out of which the atom has to climb about 1.2 eV in r²SCAN+rVV10, more than the barrier from above. In r²SCAN+rVV10 the opening holds the atom 4.4 eV more tightly than the perfect sheet does, so getting away costs more than passing. The program couldn't confirm that the top is a first-order saddle.", "r²SCAN+rVV10": 0.81, "HSE06+rVV10": 0.77, "rev-vdW-DF2": 0.86, "RPBE": 0.84}], "agreement": {"margin": 0.1, "all methods": {"on_each_member's_sign": {"agree": 4, "disagree": 0}, "on_each_pair's_order": {"agree": 6, "disagree": 0}}, "HSE06+rVV10 against r²SCAN+rVV10": {"on_each_member's_sign": {"agree": 4, "disagree": 0}, "on_each_pair's_order": {"agree": 6, "disagree": 0}, "mean_difference": -0.08, "mean_absolute_difference_as_percent_of_the_mean_size": 13.6, "mean_absolute_difference_in_changes_between_members_as_percent_of_their_mean_size": 23.1}, "rev-vdW-DF2 against r²SCAN+rVV10": {"on_each_member's_sign": {"agree": 4, "disagree": 0}, "on_each_pair's_order": {"agree": 6, "disagree": 0}, "mean_difference": 0.0025, "mean_absolute_difference_as_percent_of_the_mean_size": 8.1, "mean_absolute_difference_in_changes_between_members_as_percent_of_their_mean_size": 11.4}, "RPBE against r²SCAN+rVV10": {"on_each_member's_sign": {"agree": 4, "disagree": 0}, "on_each_pair's_order": {"agree": 6, "disagree": 0}, "mean_difference": -0.0125, "mean_absolute_difference_as_percent_of_the_mean_size": 9.2, "mean_absolute_difference_in_changes_between_members_as_percent_of_their_mean_size": 14.9}}}, {"quantity": "the atom's binding energy in the deepest minimum that was found at the opening with the sheet's atoms in their places, from the free atom (positive where it binds), in eV", "methods_and_checks": ["Plane-wave PAW DFT in our DFT code, on a neutral, free-standing sheet. r²SCAN+rVV10 (in TaS₂ and NbS₂, rev-vdW-DF2) relaxed the minima and paths, which the learned potential PET-MAD-S 1.6 proposed, and the other functionals are single points at its structures. The barriers are unchecked, as we found no measured one for a metal's passage through a known opening. Against related measurements, mostly on supported sheets or bulk crystals, r²SCAN+rVV10 missed two of our marks. Taking a top under the free atom's energy plus 0.3 eV as passable, it gave 4 of 5 reported outcomes (3 of them inferred with DFT's help), but not the only one that was blocked, Au at bilayer silica. For K on graphene it gave a binding 46% (0.46 eV) stronger, and a height just over 7% lower, than those on graphite, against marks of 25% and 7%. It met our marks on 6 bond lengths in graphene's holes (1.2% off on average; 4 are EXAFS fits of N-doped carbon powders) and on adatoms' sites and magnetism (5 of 6 right, but not Co's site). The search can miss a lower path or minimum. A second one, with other random starts and twice the effort, moved 5 of 58 random cases' barriers by over 0.1 eV: one down by 0.4 eV (53%), and four up by 8 to 14%. Another learned potential led DFT to a barrier over 0.1 eV lower in 2 of 27 (by 4 to 5%), and to such a deeper minimum in 1 of 28 (by 7% of its binding). Cells about twice as large moved 10 barriers by 0.05 eV on average (1.5% of their mean, but 45% of the smallest), and their binding energies by up to 7%, though the cases that depend most on the k-mesh weren't among them. In 4 cases VASP, on the same structures, differed by up to 0.02 eV in the barrier (at most 8%) and up to 0.13 eV in the binding energy (29% of that one)."], "members": [{"member": "O in place of one Te of the upper face", "note": "The top is a crossing of two electronic states, and not a smooth saddle. Other functionals would put that crossing elsewhere, so their single points there are probably too low. At the landing from above the guest has pulled one of the sheet's atoms from its place, so the opening has changed.", "r²SCAN+rVV10": 6.11, "HSE06+rVV10": 6.63, "rev-vdW-DF2": 5.76, "RPBE": 4.97}, {"member": "no defect", "note": "In its deepest minimum the guest has taken the site of one Mo, which it has pushed 2.0 Å away. That minimum still counts, as that atom keeps at least half of its bonds. The top is a crossing of two electronic states, and not a smooth saddle. Other functionals would put that crossing elsewhere, so their single points there are probably too low.", "r²SCAN+rVV10": 5.88, "HSE06+rVV10": 6.53, "rev-vdW-DF2": 5.53, "RPBE": 4.67}, {"member": "one Mo vacancy", "r²SCAN+rVV10": 11.31, "HSE06+rVV10": 11.7, "rev-vdW-DF2": 10.81, "RPBE": 10.07}, {"member": "one Te vacancy in the upper face", "r²SCAN+rVV10": 7.16, "HSE06+rVV10": 7.52, "rev-vdW-DF2": 6.93, "RPBE": 6.09}, {"member": "two Te vacancies, one in each face and as close as they can be", "note": "In its deepest minimum the guest has taken the site of one Mo, which it has pushed 2.2 Å away. That minimum still counts, as that atom keeps at least half of its bonds. The program couldn't confirm that the top is a first-order saddle.", "r²SCAN+rVV10": 6.55, "HSE06+rVV10": 7.43, "rev-vdW-DF2": 6.02, "RPBE": 5.19}], "agreement": {"margin": 0.1, "all methods": {"on_each_member's_sign": {"agree": 5, "disagree": 0}, "on_each_pair's_order": {"agree": 8, "disagree": 0}}, "HSE06+rVV10 against r²SCAN+rVV10": {"on_each_member's_sign": {"agree": 5, "disagree": 0}, "on_each_pair's_order": {"agree": 8, "disagree": 0}, "mean_difference": 0.56, "mean_absolute_difference_as_percent_of_the_mean_size": 7.6, "mean_absolute_difference_in_changes_between_members_as_percent_of_their_mean_size": 10.9}, "rev-vdW-DF2 against r²SCAN+rVV10": {"on_each_member's_sign": {"agree": 5, "disagree": 0}, "on_each_pair's_order": {"agree": 10, "disagree": 0}, "mean_difference": -0.392, "mean_absolute_difference_as_percent_of_the_mean_size": 5.3, "mean_absolute_difference_in_changes_between_members_as_percent_of_their_mean_size": 6.3}, "RPBE against r²SCAN+rVV10": {"on_each_member's_sign": {"agree": 5, "disagree": 0}, "on_each_pair's_order": {"agree": 10, "disagree": 0}, "mean_difference": -1.2, "mean_absolute_difference_as_percent_of_the_mean_size": 16.3, "mean_absolute_difference_in_changes_between_members_as_percent_of_their_mean_size": 5.7}}}]}